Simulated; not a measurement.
{"material": "amorphous Hf₂Y₂O₇ on Si", "family": "amorphous insulators on silicon, germanium and other cubic channels", "design": {"channel": "Si", "host": "Y", "guest": "Hf", "share": 0.5, "nitrogen": 0}, "what": "one cell of amorphous Hf₂Y₂O₇", "formula": "Hf18Y18O63", "method": "Quenched from the melt with the learned potential PET-MAD, which also gave the vibrations, and relaxed with its cell in r²SCAN (our DFT code). The gap with vibrations is from one snapshot, so its difference from the gap at rest is noisy. A gap is at Γ. It passes over one filled level for every 20 anions, and up to as many empty ones that are spread over fewer than ten atoms. The optical permittivity is from r²SCAN in VASP.", "check_against_measurements": {"summary": "This method failed its check, against internal photoemission from one group on 12 channels and photoemission from seven groups on silicon. Between channels, a change in the insulator's conduction edge over the channel's valence edge was 0.68 eV off (root mean square), where 0.5 was allowed and predicting no change gives 0.70. A change of insulator was 0.69 eV off for electrons, against 0.64, and 0.87 for holes, against 0.92. Without silica, both were about twice as far off as predicting no change. Against internal photoemission, the conduction edges of insulators other than silica lay 0.5 eV too low on silicon, on average, and 0.5 eV too high on germanium. Barriers for holes were 0.7 eV too high on average, and Al₂O₃'s and HfO₂'s on silicon 0.9 to 2.3 eV too high. Nine of the alloy channels weren't compared, SiGe among them. The channel's gap, which the barrier for electrons subtracts, is unchecked, as are the density, the permittivity and the bonds.", "properties": {}}, "caveats": ["By our own rule, a cell is partly crystallised if its cations' strongest Bragg peak is over half a perfect crystal's. Glassy ones have 0.15 to 0.4 of it, and some lie between.", "The hybrid's gaps of these glasses can miss those of real films by about 2 eV either way. Silica's is 9.9 eV against a measured 8.9 (Afanas'ev and Stesmans, 2000)."], "quench_ps": 13.8, "partly_crystallised": false, "density_g_cm3": 7.275, "optical_permittivity_zz": 4.022, "gap_ev": {"r2scan": 4.697, "hse06": 5.717, "dielectric_dependent_pbe0": 6.449, "dielectric_dependent_pbe0_with_vibrations": 6.351}, "cations": {"Hf": {"anions_around": 6.222, "median_bond_angstrom": 2.099}, "Y": {"anions_around": 7.056, "median_bond_angstrom": 2.308}}, "largest_force_left_ev_angstrom": 0.038, "structure_from_learned_potential": {"lattice_angstrom": [[10.999, 0.0, 0.0], [0.0, 10.999, 0.0], [0.0, 0.0, 10.999]], "sites_fractional": [["O", 0.6221, 0.6913, 0.5034], ["Hf", 0.8174, 0.137, 0.0779], ["Hf", 0.3902, 0.9347, 0.0195], ["Hf", 0.5737, 0.9747, 0.2803], ["O", 0.3702, 0.7482, 0.0666], ["O", 0.0335, 0.6338, 0.4896], ["O", 0.832, 0.7654, 0.576], ["Hf", 0.9907, 0.9066, 0.2528], ["Hf", 0.2297, 0.6115, 0.7572], ["Y", 0.8353, 0.6353, 0.4125], ["O", 0.9952, 0.794, 0.0751], ["O", 0.9535, 0.4677, 0.3285], ["Hf", 0.1597, 0.1138, 0.0423], ["Y", 0.3255, 0.3163, 0.4939], ["O", 0.8501, 0.0246, 0.224], ["O", 0.3128, 0.3467, 0.8416], ["O", 0.408, 0.7098, 0.6748], ["O", 0.6048, 0.6588, 0.0226], ["Y", 0.5488, 0.2783, 0.2088], ["O", 0.6307, 0.0935, 0.161], ["Y", 0.7655, 0.2766, 0.7551], ["Hf", 0.6667, 0.983, 0.8493], ["O", 0.3759, 0.5684, 0.8703], ["O", 0.8948, 0.7136, 0.8373], ["O", 0.2842, 0.0597, 0.6757], ["Y", 0.7685, 0.6186, 0.7175], ["O", 0.8153, 0.4581, 0.8382], ["Y", 0.8284, 0.1154, 0.4098], ["O", 0.1185, 0.0555, 0.2195], ["Hf", 0.8288, 0.4095, 0.2132], ["O", 0.1754, 0.2957, 0.631], ["O", 0.0066, 0.9687, 0.7053], ["Y", 0.9688, 0.5591, 0.9359], ["O", 0.9823, 0.0807, 0.0043], ["O", 0.6119, 0.8031, 0.229], ["O", 0.2077, 0.5776, 0.1596], ["O", 0.7512, 0.1416, 0.8996], ["Hf", 0.5032, 0.7226, 0.8725], ["O", 0.326, 0.5015, 0.6198], ["O", 0.3793, 0.6399, 0.3726], ["O", 0.828, 0.5477, 0.0862], ["O", 0.2175, 0.1629, 0.4247], ["Y", 0.0915, 0.1162, 0.5939], ["O", 0.0867, 0.3992, 0.9644], ["O", 0.5816, 0.3339, 0.8427], ["O", 0.6864, 0.23, 0.5613], ["Hf", 0.3533, 0.1663, 0.8058], ["O", 0.8094, 0.4781, 0.5582], ["O", 0.6838, 0.9735, 0.4337], ["Hf", 0.6706, 0.8549, 0.577], ["O", 0.9867, 0.9674, 0.4287], ["O", 0.591, 0.5718, 0.8006], ["Y", 0.0293, 0.823, 0.5729], ["O", 0.0816, 0.5039, 0.7336], ["O", 0.4957, 0.3634, 0.3822], ["O", 0.7126, 0.3119, 0.089], ["O", 0.5566, 0.4683, 0.5919], ["O", 0.3681, 0.8566, 0.8456], ["O", 0.559, 0.8908, 0.97], ["Hf", 0.464, 0.4331, 0.7537], ["O", 0.1807, 0.4173, 0.4016], ["O", 0.1731, 0.7701, 0.7054], ["O", 0.1655, 0.1583, 0.8577], ["O", 0.4766, 0.0949, 0.4042], ["O", 0.8693, 0.7714, 0.2777], ["Y", 0.7689, 0.7641, 0.0969], ["Y", 0.0959, 0.2654, 0.2926], ["Y", 0.1771, 0.6094, 0.352], ["Y", 0.2679, 0.9917, 0.3488], ["O", 0.5139, 0.0735, 0.7821], ["Hf", 0.5456, 0.1037, 0.5861], ["Y", 0.656, 0.4688, 0.9748], ["O", 0.4769, 0.4454, 0.1113], ["Hf", 0.1049, 0.3229, 0.8009], ["O", 0.2216, 0.8888, 0.5093], ["Hf", 0.4598, 0.6145, 0.5313], ["O", 0.7968, 0.9215, 0.9704], ["Hf", 0.324, 0.8823, 0.6628], ["O", 0.3575, 0.1114, 0.9856], ["O", 0.9578, 0.2632, 0.7143], ["Hf", 0.6626, 0.3903, 0.4604], ["O", 0.6997, 0.5117, 0.316], ["O", 0.442, 0.2515, 0.6492], ["O", 0.1552, 0.8055, 0.265], ["O", 0.9763, 0.233, 0.4612], ["O", 0.6432, 0.803, 0.7617], ["O", 0.1525, 0.6514, 0.9261], ["Y", 0.9812, 0.8998, 0.891], ["O", 0.4892, 0.9204, 0.5783], ["O", 0.4044, 0.9591, 0.2056], ["O", 0.2231, 0.2659, 0.1323], ["Y", 0.4877, 0.6437, 0.193], ["Y", 0.277, 0.4347, 0.0352], ["Hf", 0.1793, 0.7453, 0.0822], ["O", 0.9298, 0.2593, 0.1701], ["O", 0.7297, 0.2765, 0.326], ["O", 0.1971, 0.9273, 0.015], ["O", 0.7077, 0.018, 0.6675], ["Y", 0.0154, 0.4226, 0.5398]]}, "structure_after_r2scan": {"lattice_angstrom": [[10.974, -0.008, 0.236], [-0.008, 10.968, -0.155], [0.236, -0.155, 11.046]], "sites_fractional": [["O", 0.6104, 0.6868, 0.4875], ["Hf", 0.8142, 0.1325, 0.0799], ["Hf", 0.3927, 0.9458, 0.0226], ["Hf", 0.5655, 0.9886, 0.284], ["O", 0.3717, 0.7586, 0.0557], ["O", 0.0381, 0.6284, 0.4943], ["O", 0.8241, 0.7597, 0.568], ["Hf", 0.978, 0.8999, 0.2484], ["Hf", 0.2348, 0.6168, 0.7517], ["Y", 0.849, 0.6293, 0.4091], ["O", 0.993, 0.795, 0.0743], ["O", 0.9806, 0.4766, 0.3003], ["Hf", 0.1515, 0.1126, 0.0438], ["Y", 0.3326, 0.2985, 0.4961], ["O", 0.8357, 0.0144, 0.221], ["O", 0.3148, 0.3475, 0.8442], ["O", 0.3876, 0.703, 0.6447], ["O", 0.6012, 0.6636, 0.0296], ["Y", 0.5582, 0.2904, 0.2255], ["O", 0.6228, 0.1009, 0.1598], ["Y", 0.7667, 0.272, 0.7622], ["Hf", 0.6735, 0.979, 0.8415], ["O", 0.3722, 0.5765, 0.8653], ["O", 0.8991, 0.7119, 0.8177], ["O", 0.2891, 0.0616, 0.6813], ["Y", 0.7616, 0.6144, 0.7128], ["O", 0.8125, 0.4597, 0.8347], ["Y", 0.8287, 0.1132, 0.4147], ["O", 0.1044, 0.0536, 0.2193], ["Hf", 0.8418, 0.4109, 0.2049], ["O", 0.1809, 0.2879, 0.6337], ["O", 0.9971, 0.9723, 0.7076], ["Y", 0.9658, 0.5635, 0.9249], ["O", 0.979, 0.0728, 0.0025], ["O", 0.5957, 0.8149, 0.2305], ["O", 0.2341, 0.5856, 0.1504], ["O", 0.753, 0.1375, 0.9026], ["Hf", 0.5022, 0.7255, 0.8819], ["O", 0.3383, 0.484, 0.6235], ["O", 0.366, 0.6375, 0.3696], ["O", 0.8277, 0.5488, 0.0824], ["O", 0.2149, 0.153, 0.421], ["Y", 0.0947, 0.1094, 0.5947], ["O", 0.0859, 0.4082, 0.9675], ["O", 0.5795, 0.3344, 0.8488], ["O", 0.6993, 0.2293, 0.5667], ["Hf", 0.3612, 0.1674, 0.8077], ["O", 0.8237, 0.4768, 0.5531], ["O", 0.6729, 0.9806, 0.4354], ["Hf", 0.6603, 0.8457, 0.5665], ["O", 0.9802, 0.9608, 0.4259], ["O", 0.5912, 0.5732, 0.8166], ["Y", 0.0217, 0.8196, 0.5801], ["O", 0.0905, 0.5018, 0.7358], ["O", 0.501, 0.404, 0.4044], ["O", 0.7188, 0.3148, 0.093], ["O", 0.5831, 0.4788, 0.6097], ["O", 0.3734, 0.8588, 0.8393], ["O", 0.5598, 0.8974, 0.9675], ["Hf", 0.4707, 0.4362, 0.7557], ["O", 0.1876, 0.4088, 0.41], ["O", 0.164, 0.7763, 0.714], ["O", 0.1671, 0.1598, 0.8639], ["O", 0.489, 0.1328, 0.407], ["O", 0.8568, 0.7671, 0.2773], ["Y", 0.757, 0.7715, 0.1023], ["Y", 0.0948, 0.2617, 0.2995], ["Y", 0.1679, 0.5925, 0.3418], ["Y", 0.2403, 0.9748, 0.3422], ["O", 0.524, 0.0768, 0.7813], ["Hf", 0.5553, 0.1024, 0.5864], ["Y", 0.6555, 0.4703, 0.9817], ["O", 0.4784, 0.4462, 0.1187], ["Hf", 0.1107, 0.3215, 0.8069], ["O", 0.2059, 0.9028, 0.5198], ["Hf", 0.4573, 0.5881, 0.5116], ["O", 0.7958, 0.9131, 0.9624], ["Hf", 0.3201, 0.8807, 0.6614], ["O", 0.3566, 0.1173, 0.986], ["O", 0.9624, 0.2675, 0.7232], ["Hf", 0.6788, 0.3898, 0.4719], ["O", 0.7218, 0.5004, 0.3222], ["O", 0.4515, 0.2531, 0.6512], ["O", 0.1444, 0.7997, 0.2623], ["O", 0.9759, 0.2332, 0.4689], ["O", 0.6342, 0.7984, 0.7516], ["O", 0.1479, 0.6607, 0.9211], ["Y", 0.986, 0.8911, 0.8856], ["O", 0.4841, 0.9251, 0.5722], ["O", 0.397, 0.97, 0.2108], ["O", 0.2139, 0.2663, 0.133], ["Y", 0.4649, 0.651, 0.1891], ["Y", 0.28, 0.425, 0.0361], ["Hf", 0.1797, 0.7473, 0.0763], ["O", 0.9313, 0.2484, 0.1736], ["O", 0.7322, 0.2712, 0.3299], ["O", 0.2011, 0.9291, 0.019], ["O", 0.7126, 0.0094, 0.6602], ["Y", 0.027, 0.4182, 0.5554]]}, "run_times": ["r²SCAN and HSE06 on the channel's crystal in our DFT code (8 atoms): 26 s on 16 vCPUs (Intel Xeon).", "melt, quench and vibrations of the glass with PET-MAD, 6 runs (99 atoms): 831 to 927 s each on 4 vCPUs (Intel Xeon).", "r²SCAN relaxation of the glass in our DFT code, 6 runs (99 atoms): 112 to 301 s each on 16 vCPUs (AMD EPYC, Intel Xeon).", "levels of the glass in our DFT code, once with HSE06 and twice with dielectric-dependent PBE0, 6 runs (99 atoms): 342 to 863 s each on 16 vCPUs (AMD EPYC, Intel Xeon).", "melt and quench of the insulator on the channel with PET-MAD, 10 runs (214 atoms): 691 to 1,792 s each on 16 vCPUs (AMD EPYC, Intel Xeon).", "r²SCAN relaxation of the stack in our DFT code, 10 runs (214 atoms): 121 to 321 s each on 16 vCPUs (AMD EPYC, Intel Xeon)."]}